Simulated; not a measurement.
{"formula": "SnO", "space_group": "Pmn2_1", "property": "point defect", "of": {"defect": "C on O's site"}, "method": {"name": "HSE06 supercell at one k-point, with the atoms held where r²SCAN+rVV10 left them after a search in PBEsol, and corrected for its size", "program": "VASP 6.6.1, with our DFT code for the band gap and the permittivities, and pydefect 0.10.1 for the correction"}, "notes": ["Charges from +4 to −2 were calculated, in a supercell of 48 atoms whose images lie 9.9 Å apart. There, at one mean-value k-point, away from Γ, VASP relaxed 23 defect structures with PBEsol, and then, with r²SCAN+rVV10, the best at each charge that the defect held. A relaxation stops, often at its first step in the second functional, once it is predicted to gain under 4 meV more in the first or 8 meV in the second, and that gain is counted. One that runs out of steps may have up to 50 meV left. The size correction (after Kumagai and Oba) uses a static permittivity of 9.5 to 13.9 by axis.", "The remaining notes are on the crystal's structure and ground state.", "A real form can lie above another if it is made at high pressure or temperature. DFT can also misrank two forms, as r²SCAN puts rutile above anatase, and hcp Co above bcc.", "The gap in r²SCAN+rVV10 is typically 20 to 30% too narrow, by our tests."], "caution": "Some of these results are doubtful; see the notes after them.", "structure": {"cell": {"a": 3.303, "b": 5.757, "c": 4.001}, "sites": [["Sn", "2a", 0, 0.2295, 0], ["O", "2a", 0, 0.8936, 0.2156]], "relaxed_in": "r²SCAN+rVV10", "starting_structure": "a calculated one from the Materials Project"}, "values": {"host_band_gap_eV": 2.08, "stable_charges": [4, 3, 2, 1, -1, -2], "further_charges_may_be_stable": true, "transition_levels": [{"charges": "+4/+3", "above_valence_band_eV": 0.03, "below_conduction_band_eV": 2.05}, {"charges": "+3/+2", "above_valence_band_eV": 0.25, "below_conduction_band_eV": 1.83}, {"charges": "+2/+1", "above_valence_band_eV": 0.5, "below_conduction_band_eV": 1.58}, {"charges": "+1/-1", "above_valence_band_eV": 0.78, "below_conduction_band_eV": 1.3}, {"charges": "-1/-2", "above_valence_band_eV": 1.38, "below_conduction_band_eV": 0.7}]}, "ground_state": {"method": "r²SCAN+rVV10", "program": "our DFT code", "energy_above_hull_meV_per_atom": 130, "magnetic_order": "none"}, "notes_on_the_results": {"notes": ["VASP then ran HSE06 on eight of the defect's structures and on the perfect cell, with the atoms held. Those are the states that were stable in r²SCAN or might become so, and the hybrid hasn't tested any other charge. The valence-band top is the perfect cell's highest level, moved by r²SCAN's step from its k-point to the true top, and the gap of 2.1 eV is HSE06's by our DFT code. These values leave out spin–orbit coupling, which narrows the ground state's gap by 0.08 eV.", "As the Fermi level rises through the gap, the defect's charge goes from +4 to +3, then +2, then +1, then −1, then −2. (+4/+3) lies 0.03 eV above the valence-band top and 2.05 eV below the conduction-band bottom. (+3/+2) lies 0.25 eV above the valence-band top and 1.83 eV below the conduction-band bottom. (+2/+1) lies 0.50 eV above the valence-band top and 1.58 eV below the conduction-band bottom. (+1/−1) lies 0.78 eV above the valence-band top and 1.30 eV below the conduction-band bottom. It takes more than one electron at once (negative U), and there the charge 0 lies 0.13 eV higher. (−1/−2) lies 1.38 eV above the valence-band top and 0.70 eV below the conduction-band bottom.", "Counting from the valence-band top, the study from r²SCAN+rVV10's energies, in the same gap, has (+3/+2) at 0.23 eV; (+2/+1) at 0.51 eV; (+1/0) at 0.64 eV; (0/−1) at 0.67 eV; (−1/−2) at 1.42 eV.", "At a charge of −2, it has 3 Sn at 2.15 to 2.19 Å, where O had 3 Sn at 2.12 Å, and lies 0.4 Å off the site. At a charge of −1, with one unpaired electron and 47% of the atoms' spin on one C, it has 3 Sn at 2.14 to 2.20 Å, where O had 3 Sn at 2.12 Å, and lies 0.3 Å off the site. At a charge of +1, with one unpaired electron and 67% of the atoms' spin on one C, two Sn and one O, it has 1 O at 1.35 Å and 2 Sn at 2.28 to 2.31 Å, where O had 3 Sn at 2.12 Å (of which 1 Sn is now 2.33 Å away), and lies 1.1 Å off the site, and one Sn atom has moved 1.0 Å off its site. At a charge of +2, it has 1 O at 1.29 Å, where O had 3 Sn at 2.12 Å (of which 3 Sn are now 2.36 to 2.41 Å away), and lies 1.1 Å off the site, and one Sn atom has moved 1.2 Å off its site. At a charge of +3, with one unpaired electron and 71% of the atoms' spin on one C, one Sn and one O, it has 1 O at 1.23 Å, where O had 3 Sn at 2.12 Å (of which 3 Sn are now 2.46 to 2.58 Å away), and lies 1.2 Å off the site, and one Sn atom has moved 1.3 Å off its site.", "At a charge of +4, HSE06 leaves a force of 0.7 eV/Å, net of any in the perfect cell, on an atom, so that state might gain up to some tenths of an eV by relaxing.", "At a charge of +4 and +2 at least one starting structure didn't settle, or rearranged the whole cell, and is left out. That near the valence-band top, and at so high a charge, (+4/+3) and (+3/+2) may not lie in the gap at all, given the error of the correction for the cell's size.", "No charge more positive than +4 was calculated, though it may reach one, so a level may be missing. Only the nearest neighbours are listed, so longer bonds may be left out.", "In r²SCAN another spin lay about as low at a charge of +2. The hybrid wasn't run with that spin, so such a charge may be more stable than it seems here.", "The charge +3 is stable by only 0.11 eV, which is within this method's error, so it may not be stable at all.", "The remaining notes are on the crystal's structure and ground state.", "Another structure of this formula, a measured one (COD 1100021) in space group P4/nmm, lies 91 meV per atom below the crystal."], "on_the_method": {"known_error": "Only two deep acceptors' levels were checked, which were 0.06 and 0.13 eV deeper than measured."}}, "run_times": {"this_property": ["Our DFT code, r²SCAN single point, 2 runs (4 atoms): 3 s (120 k-points) and 7 s (490 k-points) on 4 vCPUs (Intel Xeon 6975P-C).", "Our DFT code, r²SCAN single point with band energies, 3 runs (4 atoms, 120 k-points): from 3 s (bands at 20 k-points) to 8 s (bands at 151 k-points) on 4 vCPUs, summing to 15 s.", "Our DFT code, HSE06 single point with band energies (4 atoms, 120 k-points, bands at 5 k-points): 32 s on 16 vCPUs (AMD EPYC).", "Our DFT code, r²SCAN single point with band energies (4 atoms, 315 k-points, bands at 4 k-points): 5 s on 4 vCPUs (AMD EPYC).", "Our DFT code, r²SCAN DFPT Γ-point phonons, permittivity and Born charges with their ground state (4 atoms, 180 k-points, further k-points of its own for the field's response): 30 s on 4 vCPUs (Intel Xeon 6975P-C).", "pydefect, finite-size charge corrections, 39 runs: 1 to 5 s each on 4 vCPUs, summing to 2.0 min.", "Its runs, timed or not, include those on the perfect crystal, and the semilocal search for the defect's structures."]}}